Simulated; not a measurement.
{"formula": "Sc4InC2Sb", "space_group": "P-6m2", "property": "Bader charges", "method": {"name": "r²SCAN, with Bader's analysis of the density", "program": "our DFT code", "known_error": "In our tests on over 100 crystals, our DFT code's and VASP's mean charges of an element differed by 0.01 e in the median, and by about 0.3 e at most, in perchlorates, where our DFT code's match a calculation with all the electrons."}, "notes": ["A Bader charge is not an oxidation state: in a salt it's usually smaller, and in an alloy it also counts how the atoms share the space.", "Our own script averages the atoms' charges, and gives any maximum of the density on a bond between two like atoms of a non-metal or metalloid to those atoms.", "Electrons between the atoms, as in an electride, count as an atom's unless the density has a maximum there.", "The values leave out spin–orbit coupling."], "structure": {"cell": {"a": 3.384, "c": 14.747}, "sites": [["Sc", "2g", 0, 0, 0.3372], ["Sc", "2h", "1/3", "2/3", 0.1731], ["In", "1a", 0, 0, 0], ["C", "2i", "2/3", "1/3", 0.2579], ["Sb", "1d", "1/3", "2/3", 0.5]], "relaxed_in": "r²SCAN", "starting_structure": "a calculated one from the Open Quantum Materials Database"}, "values": {"mean_charges_e": {"Sc": 1.65, "In": -1.09, "C": -2.24, "Sb": -1.0}, "mean_basin_volumes_Å3": {"Sc": 10.9, "In": 34.1, "C": 18.3, "Sb": 31.8}}, "ground_state": {"method": "r²SCAN", "program": "our DFT code", "energy_above_hull_meV_per_atom": 12, "magnetic_order": "none"}, "run_times": {"this_property": ["Our DFT code, r²SCAN single point with Bader charges (8 atoms, 900 k-points): 26 s on 4 vCPUs (AMD EPYC)."]}}